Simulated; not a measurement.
{"formula": "AlSb", "space_group": "F-43m", "property": "point defect", "of": {"defect": "Mg on Al's site"}, "method": {"name": "DD-RSH-CAM supercell at one k-point, with the atoms relaxed from where r²SCAN+rVV10 left them after a search in PBEsol, and corrected for its size, with r²SCAN+rVV10's changes of energy in a larger supercell of 128 atoms", "program": "VASP 6.6.1, with our DFT code for the band gap and the permittivities, and pydefect 0.10.1 for the correction", "known_error": "Four deep acceptors' levels were 0.4 to 1.2 eV deeper than measured; those tests had no larger supercell and no relaxation in the hybrid."}, "notes": ["Charges from +1 to −1 were calculated, in a supercell of 54 atoms whose images lie 13.1 Å apart. There, at one mean-value k-point, away from Γ, VASP relaxed six defect structures with PBEsol, and then, with r²SCAN+rVV10, the best at each charge that the defect held. A relaxation stops, often at its first step in the second functional, once it is predicted to gain under 4 meV more in the first or 8 meV in the second, and that gain is counted. One that runs out of steps may have up to 50 meV left. The size correction (after Kumagai and Oba) uses a static permittivity of 11.4.", "Only the nearest neighbours are listed, so longer bonds may be left out.", "A shallow level's depth isn't the hybrid's own, since the model takes its mass and permittivity from the study in r²SCAN.", "The remaining notes are on the crystal's structure and ground state.", "The gap in r²SCAN+rVV10 is typically 20 to 30% too narrow, by our tests.", "With spin–orbit coupling a gap in r²SCAN+rVV10 is usually too narrow, so it needn't be nearer the real one than the gap without."], "caution": "Some of these results are doubtful; see the notes after them.", "values": {"host_band_gap_eV": 1.8, "stable_charges": [0, -1], "transition_levels": [{"charges": "0/-1", "above_valence_band_eV": 0.06, "below_conduction_band_eV": 1.75, "kind": "shallow acceptor"}]}, "structure": {"cell": {"a": 6.158}, "sites": [["Al", "4a", 0, 0, 0], ["Sb", "4c", 0.25, 0.25, 0.25]], "relaxed_in": "r²SCAN+rVV10", "starting_structure": "a measured one from the Crystallography Open Database"}, "ground_state": {"method": "r²SCAN+rVV10", "program": "our DFT code", "energy_above_hull_meV_per_atom": 0, "magnetic_order": "none"}, "notes_on_the_results": {"notes": ["VASP then relaxed the perfect cell and two of the defect's structures in DD-RSH-CAM, on the same lattice but without dispersion forces. The perfect cell's atoms hardly moved. The valence-band top is the perfect cell's highest level, moved by r²SCAN's step from its k-point to the true top, and the gap of 1.8 eV is DD-RSH-CAM's by our DFT code. These values leave out spin–orbit coupling, which narrows the ground state's gap by 0.21 eV. DD-RSH-CAM's share of exact exchange falls from 100% at short range to 10% at long range, which is the inverse of the crystal's electronic permittivity, and is half way between at 0.4 Å.", "With r²SCAN+rVV10, VASP also relaxed the states that are stable or nearly so in a larger supercell, of 128 atoms whose images lie 17.4 Å apart, and corrected them likewise. That changed their energies by −0.04 eV at −1. DD-RSH-CAM wasn't run in that cell, and its energies at those charges are given the same changes.", "As the Fermi level rises through the gap, the defect's charge goes from 0 to −1. (0/−1) is shallow: no deeper state of its hole was found, and a hydrogen-like model with a calculated band mass of 0.54 free-electron masses binds it by roughly 0.056 eV. No positive state was found to be stable in the gap.", "Counting from the valence-band top, the study from r²SCAN+rVV10's energies, in HSE06's gap of 1.8 eV, has (0/−1) shallow, about 0.056 eV from the valence-band top by a hydrogen-like model.", "At a charge of −1, it has 4 Sb at 2.73 Å, where Al had 4 Sb at 2.67 Å.", "In DD-RSH-CAM some of the charge is in a band at a charge of 0, so that state is left out.", "The defect's own relaxation in DD-RSH-CAM gained 0.00 eV at −1.", "These further numbers aren't settled. A state at a charge of 0 isn't counted, since some of the charge is in a band. If it is counted, then by DD-RSH-CAM's own states, at 0 and −1, (0/−1) lies 0.28 eV above the valence-band top. The energy of so spread a hole depends on the cell. At its one k-point, the perfect crystal's highest filled level lies 0.09 eV below the valence-band top, and the hole gains up to 0.16 eV by exchange with itself."]}, "run_times": {"this_property": ["Our DFT code, r²SCAN DFPT permittivity and Born charges with their ground state (2 atoms, 6×6×6 k-mesh, 11×11×11 k-mesh for the density and further k-points of its own for the field's response): 15 s on 4 vCPUs (AMD EPYC).", "Our DFT code, RPA@r²SCAN dielectric matrix at one q-point with its ground state (2 atoms, 2×2×2 k-mesh, 524 empty bands, 150 eV screening cutoff): 3 s on 4 vCPUs (AMD EPYC).", "Our DFT code, DD-RSH-CAM single point (2 atoms, 6×6×6 k-mesh): 6 s on 16 vCPUs (AMD EPYC).", "Our DFT code, DD-RSH-CAM's screened stand-in single point with band energies (2 atoms, 6×6×6 k-mesh, bands at 3 k-points): 12 s on 16 vCPUs (AMD EPYC).", "Our DFT code, r²SCAN single point, 2 runs (2 atoms): 2 s (6×6×6 k-mesh) and 2 s (9×9×9 k-mesh) on 4 vCPUs (AMD EPYC).", "Our DFT code, r²SCAN single point with band energies, 3 runs (2 atoms): from 2 s (6×6×6 k-mesh, bands at 46 k-points) to 3 s (6×6×6 k-mesh, bands at 19 k-points) on 4 vCPUs (AMD EPYC), summing to 7 s.", "Our DFT code, HSE06 single point with band energies (2 atoms, 6×6×6 k-mesh, bands at 3 k-points): 6 s on 16 vCPUs (AMD EPYC).", "Our DFT code, r²SCAN DFPT Γ-point phonons, permittivity and Born charges with their ground state (2 atoms, 6×6×6 k-mesh, 11×11×11 k-mesh for the density and further k-points of its own for the field's response): 11 s on 4 vCPUs (AMD EPYC).", "pydefect, finite-size charge corrections, 7 runs: 2 s each on 4 vCPUs, summing to 14 s.", "Its runs, timed or not, include those on the perfect crystal, and the semilocal search for the defect's structures."]}}